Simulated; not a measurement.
{"material": "amorphous SiO₂/largely crystalline HfO₂ with an oxide layer of 75% Ga and 25% Sc", "family": "dipole layers between amorphous silica and largely crystalline hafnia", "design": {"dopant": "Sc", "codopant": "Ga", "share": 75}, "added_cations_1e14_per_cm2": {"Ga": 5.44, "Sc": 1.81}, "method": "Learned potentials made this structure. NEP89 quenched the two films, and PET-MAD relaxed them, and then, with every mass set to 25 u, melted the middle of the stack at 5000 K, held it at 3200 K for 4.5 ps, cooled it to 1400 K in 9 ps and then to 100 K, and relaxed it. r²SCAN at 500 eV (PAW, Γ point, dipole correction) then relaxed it for up to 12 steps, towards 0.12 eV/Å. Atoms tagged 0 stayed where the potentials put them, and those tagged 2 moved as one body. The undoped stacks' and crystalline oxides' values were calculated beforehand in the DFT code, with the same PAW files. A threshold shift is the vacuum step of a blank, which is the same stack with a layer of HfO₂, less this stack's.", "check_against_measurements": "This method missed its check: for six elements, differences between mean shifts were 0.32 V off, where 0.25 was allowed and predicting no change gives 0.44. That supports a large change's direction, and not its size. The other quantities are unchecked. No measured shift was compared for Ga. Measured with Sc alone, in other stacks: −0.05 V for a whole film of its oxide, with fixed charge taken out (Adachi et al., ECS Transactions 11(4), 157, 2007).", "limits": "There is no silicon channel, gate metal or fixed charge, and the layer was put at the interface by hand. The potentials have no explicit long-range electrostatics. PET-MAD's energies favour large dipoles more than r²SCAN's do, so it probably exaggerates differences between layers. The slab's free faces can set its gap. The melt's height is fixed by an assumed volume for each oxide, which the added thickness mostly repeats.", "note": "This is one small glass. Its step scatters from glass to glass by 0.6 to 1.2 V, depending on the layer, so only the mean of many is a prediction. A state's shares are as the DFT code divides it among the atoms, and another division would give other shares.", "zero_of_the_shifts": "The blank only adds HfO₂ to HfO₂, which should shift nothing, yet its vacuum step lies 0.26 ± 0.05 V from that of the stack with no layer, for an unknown cause. So the zero of these shifts is unsure by about that much, and those from the blank were mostly more negative than the measured ones.", "threshold_shift_of_all_cells_V": {"mean": 0.043, "standard_error": 0.068, "cells": 127, "mean_from_the_stack_with_no_layer": 0.308}, "r2SCAN": {"vacuum_step_hafnia_less_silica_eV": -1.917, "slab_gap_eV": 3.652, "highest_filled_state_shares": {"Si": 0.01, "O": 0.95, "Hf": 0.0, "Ga": 0.03, "Sc": 0.01}, "lowest_empty_state_shares": {"Si": 0.04, "O": 0.52, "Hf": 0.19, "Ga": 0.24, "Sc": 0.02}, "threshold_shift_V": 0.676, "largest_force_left_eV_per_angstrom": 0.113, "dopants": {"Ga": {"effective_coordination_number": 3.73, "oxygen_bond_angstrom": 1.838, "share_of_its_oxygens_on_Si": 0.59, "share_of_its_oxygens_on_Hf": 0.24}, "Sc": {"effective_coordination_number": 4.77, "oxygen_bond_angstrom": 2.047, "share_of_its_oxygens_on_Si": 0.56, "share_of_its_oxygens_on_Hf": 0.33}}, "Si_O_Si_bridges": 40, "oxygens_on_one_Si": 16, "O_O_bonds": 0}, "structure_from_the_learned_potentials": {"cell_angstrom": [10.5, 10.5, 29.0], "elements": "Si Si O O O O Si Si O Si Si Si O O Si O O O O O Si Si Si O Si Si O O Si Si O Si O O O O O Si Si O O O O O O O O O O O Si O Si O O O Si O O O Si O O O O O O O O Si Si O O O O O Hf Hf Hf O O O Hf O O O O O Hf O Hf O Hf O O O O Hf O O Hf O Hf Hf Hf O O Hf Hf O Hf O O O O O Hf O O O O O Hf Hf Hf O Hf O Hf O O O O O O Hf O O O O O Hf O Hf O O O O Ga O Ga O Ga O Sc O O Ga Ga O Sc O O Ga", "tags": "11101110100010000010101010011111000100001110011001001010010111100110010111211111121212222121212112221222111211222212111221212112221111222222112111111111111111111111", "positions_angstrom": [[0.859, 4.528, 14.913], [8.161, 1.074, 9.362], [1.801, 5.683, 9.723], [2.651, 1.291, 7.382], [3.311, 1.182, 16.441], [3.071, 9.001, 11.234], [3.658, 0.006, 15.424], [8.625, 1.405, 6.273], [3.198, 7.779, 13.825], [2.862, 2.906, 7.313], [1.826, 6.92, 8.666], [10.411, 3.842, 6.223], [6.467, 1.039, 13.486], [6.499, 3.457, 7.546], [7.624, 4.631, 7.59], [4.256, 3.054, 6.391], [7.015, 5.874, 6.766], [8.949, 10.359, 5.85], [3.358, 0.072, 13.849], [7.37, 8.236, 5.724], [0.457, 1.575, 10.731], [3.783, 0.12, 7.42], [2.313, 4.157, 10.01], [3.461, 9.398, 6.389], [9.119, 8.703, 14.866], [7.291, 8.768, 8.931], [8.755, 1.414, 7.916], [6.191, 4.221, 11.183], [9.652, 3.319, 12.71], [7.598, 3.907, 10.434], [6.22, 7.71, 14.855], [6.337, 7.532, 11.635], [2.096, 7.242, 5.519], [6.136, 8.044, 8.041], [7.091, 1.838, 5.787], [8.547, 9.36, 13.528], [9.135, 4.276, 7.136], [0.604, 6.722, 6.007], [6.324, 7.329, 6.577], [3.176, 3.6, 8.771], [9.582, 0.902, 10.142], [10.437, 1.956, 12.247], [7.411, 2.356, 9.981], [7.843, 4.937, 9.154], [9.776, 2.42, 5.641], [7.272, 8.031, 10.394], [1.561, 8.422, 9.276], [1.421, 3.504, 6.806], [3.222, 7.095, 7.842], [8.899, 3.998, 11.419], [3.409, 7.758, 6.364], [8.639, 8.682, 7.972], [7.303, 6.628, 14.366], [4.869, 7.239, 5.855], [0.206, 8.861, 15.119], [10.0, 7.893, 5.742], [8.78, 8.806, 6.323], [1.124, 3.049, 10.272], [7.026, 10.352, 9.179], [5.116, 6.582, 11.088], [4.86, 5.038, 11.598], [7.088, 5.283, 15.321], [3.454, 4.351, 11.149], [5.224, 0.85, 7.195], [3.758, 9.966, 8.881], [7.179, 6.616, 12.725], [5.691, 8.83, 12.442], [0.204, 5.249, 5.386], [0.657, 6.54, 7.624], [2.482, 9.633, 9.913], [5.748, 2.313, 6.674], [1.599, 0.464, 10.35], [8.799, 7.094, 14.79], [3.749, 2.282, 19.101], [7.95, 2.471, 23.608], [7.62, 2.605, 16.16], [7.583, 5.982, 18.386], [4.753, 4.092, 19.425], [4.909, 7.731, 19.495], [8.995, 5.944, 19.821], [8.627, 4.269, 17.956], [2.7, 5.976, 23.602], [10.089, 7.711, 19.482], [10.392, 2.474, 23.551], [1.041, 4.254, 18.053], [7.952, 5.97, 23.603], [2.694, 9.475, 23.606], [10.346, 7.727, 21.595], [9.097, 7.723, 23.181], [9.05, 9.497, 19.595], [6.51, 9.471, 22.081], [0.961, 2.484, 19.971], [9.098, 0.72, 23.183], [6.092, 4.388, 17.888], [7.623, 4.218, 21.792], [8.67, 7.623, 17.976], [6.239, 9.393, 19.913], [3.844, 0.722, 23.181], [5.096, 0.721, 21.597], [7.625, 0.719, 21.795], [2.274, 2.607, 17.426], [5.097, 7.72, 21.594], [3.844, 7.724, 23.178], [3.846, 4.223, 23.183], [10.25, 0.807, 19.46], [1.019, 5.999, 19.954], [1.0, 7.644, 17.944], [1.26, 5.976, 22.075], [7.734, 9.543, 18.02], [6.255, 6.061, 19.92], [6.51, 5.97, 22.08], [7.624, 7.722, 21.793], [5.096, 4.222, 21.598], [10.348, 0.722, 21.595], [1.037, 9.422, 19.897], [10.393, 5.975, 23.548], [2.258, 5.925, 18.352], [6.224, 2.544, 19.891], [1.754, 3.37, 15.603], [2.374, 7.727, 21.787], [2.375, 0.726, 21.79], [3.75, 9.686, 19.259], [6.509, 2.468, 22.081], [7.601, 2.382, 18.188], [1.258, 9.476, 22.076], [8.973, 2.474, 19.716], [5.024, 0.73, 19.502], [10.388, 9.476, 23.551], [1.261, 2.475, 22.078], [2.699, 2.475, 23.607], [1.762, 5.964, 14.837], [8.862, 0.796, 17.915], [3.51, 7.604, 17.966], [6.322, 0.688, 18.003], [5.135, 9.471, 23.549], [9.097, 4.22, 23.179], [5.141, 2.471, 23.555], [5.143, 5.975, 23.554], [7.946, 9.472, 23.614], [2.375, 4.224, 21.792], [3.723, 5.858, 19.748], [10.142, 4.155, 19.504], [10.347, 4.221, 21.593], [2.12, 9.378, 18.138], [1.22, 0.741, 17.97], [8.156, 9.415, 16.023], [10.092, 4.888, 15.814], [0.351, 4.224, 13.385], [3.552, 5.971, 14.173], [4.71, 5.086, 13.204], [5.18, 4.489, 16.242], [5.149, 9.902, 15.663], [1.698, 7.983, 14.894], [4.308, 6.05, 15.844], [6.726, 9.781, 14.119], [2.753, 9.164, 16.067], [5.095, 3.107, 15.166], [8.538, 4.091, 15.59], [3.887, 9.206, 12.756], [3.533, 4.313, 17.663], [4.846, 7.961, 16.277], [8.481, 3.22, 13.866], [6.141, 7.722, 17.84], [6.63, 2.409, 14.536]]}, "structure_after_r2SCAN": {"cell_angstrom": [10.5, 10.5, 29.0], "elements": "Si Si O O O O Si Si O Si Si Si O O Si O O O O O Si Si Si O Si Si O O Si Si O Si O O O O O Si Si O O O O O O O O O O O Si O Si O O O Si O O O Si O O O O O O O O Si Si O O O O O Hf Hf Hf O O O Hf O O O O O Hf O Hf O Hf O O O O Hf O O Hf O Hf Hf Hf O O Hf Hf O Hf O O O O O Hf O O O O O Hf Hf Hf O Hf O Hf O O O O O O Hf O O O O O Hf O Hf O O O O Ga O Ga O Ga O Sc O O Ga Ga O Sc O O Ga", "tags": "11101110100010000010101010011111000100001110011001001010010111100110010111211111121212222121212112221222111211222212111221212112221111222222112111111111111111111111", "positions_angstrom": [[1.097, 4.544, 14.835], [8.194, 1.055, 9.365], [1.821, 5.683, 9.727], [2.651, 1.291, 7.382], [3.628, 1.221, 16.333], [3.151, 8.973, 11.219], [3.938, 0.024, 15.33], [8.625, 1.405, 6.273], [3.442, 7.795, 13.791], [2.862, 2.906, 7.313], [1.826, 6.92, 8.666], [10.411, 3.842, 6.223], [6.724, 1.064, 13.432], [6.499, 3.457, 7.546], [7.624, 4.631, 7.59], [4.256, 3.054, 6.391], [7.015, 5.874, 6.766], [8.949, 10.359, 5.85], [3.622, 0.09, 13.765], [7.37, 8.236, 5.724], [0.509, 1.559, 10.724], [3.783, 0.12, 7.42], [2.352, 4.167, 10.024], [3.461, 9.398, 6.389], [9.385, 8.724, 14.783], [7.291, 8.768, 8.931], [8.755, 1.414, 7.916], [6.279, 4.184, 11.199], [9.799, 3.353, 12.659], [7.674, 3.897, 10.427], [6.506, 7.729, 14.796], [6.482, 7.489, 11.615], [2.096, 7.242, 5.519], [6.136, 8.044, 8.041], [7.091, 1.838, 5.787], [8.796, 9.377, 13.454], [9.135, 4.276, 7.136], [0.604, 6.722, 6.007], [6.324, 7.329, 6.577], [3.176, 3.6, 8.771], [9.63, 0.895, 10.131], [10.509, 1.942, 12.245], [7.471, 2.348, 9.988], [7.843, 4.937, 9.154], [9.776, 2.42, 5.641], [7.378, 7.995, 10.36], [1.566, 8.411, 9.299], [1.421, 3.504, 6.806], [3.222, 7.095, 7.842], [9.007, 4.002, 11.376], [3.409, 7.758, 6.364], [8.639, 8.682, 7.972], [7.574, 6.641, 14.308], [4.869, 7.239, 5.855], [0.465, 8.894, 15.062], [10.0, 7.893, 5.742], [8.78, 8.806, 6.323], [1.175, 3.046, 10.294], [7.026, 10.352, 9.179], [5.237, 6.558, 11.106], [4.953, 5.01, 11.589], [7.365, 5.329, 15.316], [3.53, 4.376, 11.129], [5.224, 0.85, 7.195], [3.758, 9.966, 8.881], [7.372, 6.591, 12.678], [5.872, 8.814, 12.398], [0.204, 5.249, 5.386], [0.657, 6.54, 7.624], [2.509, 9.61, 9.921], [5.748, 2.313, 6.674], [1.642, 0.441, 10.374], [9.081, 7.108, 14.681], [4.131, 2.284, 19.016], [8.331, 2.479, 23.542], [7.925, 2.594, 16.128], [7.953, 5.99, 18.329], [5.122, 4.097, 19.351], [5.289, 7.745, 19.429], [9.374, 5.946, 19.754], [8.969, 4.26, 17.906], [3.081, 5.983, 23.535], [10.47, 7.709, 19.408], [10.773, 2.482, 23.484], [1.39, 4.275, 17.983], [8.333, 5.977, 23.536], [3.074, 9.482, 23.539], [10.726, 7.734, 21.528], [9.477, 7.73, 23.114], [9.44, 9.497, 19.532], [6.89, 9.478, 22.014], [1.344, 2.497, 19.908], [9.478, 0.728, 23.116], [6.426, 4.45, 17.825], [8.004, 4.225, 21.725], [9.043, 7.626, 17.917], [6.626, 9.397, 19.853], [4.225, 0.73, 23.114], [5.477, 0.729, 21.53], [8.006, 0.726, 21.728], [2.621, 2.634, 17.331], [5.477, 7.728, 21.527], [4.225, 7.731, 23.111], [4.227, 4.231, 23.116], [10.63, 0.81, 19.391], [1.408, 6.013, 19.882], [1.366, 7.658, 17.863], [1.641, 5.983, 22.008], [8.096, 9.535, 17.973], [6.642, 6.083, 19.866], [6.891, 5.977, 22.013], [8.005, 7.73, 21.726], [5.477, 4.229, 21.531], [10.728, 0.73, 21.528], [1.422, 9.422, 19.836], [10.774, 5.982, 23.481], [2.636, 5.937, 18.269], [6.603, 2.554, 19.822], [2.033, 3.413, 15.516], [2.755, 7.734, 21.72], [2.756, 0.733, 21.723], [4.132, 9.712, 19.192], [6.89, 2.476, 22.014], [7.974, 2.351, 18.13], [1.638, 9.483, 22.009], [9.355, 2.47, 19.652], [5.396, 0.746, 19.439], [10.769, 9.483, 23.484], [1.642, 2.482, 22.011], [3.08, 2.482, 23.54], [1.974, 5.994, 14.767], [9.239, 0.784, 17.846], [3.867, 7.646, 17.923], [6.689, 0.676, 17.94], [5.516, 9.478, 23.482], [9.478, 4.227, 23.112], [5.522, 2.478, 23.488], [5.523, 5.982, 23.487], [8.326, 9.479, 23.547], [2.756, 4.232, 21.725], [4.106, 5.865, 19.659], [10.509, 4.16, 19.435], [10.728, 4.228, 21.526], [2.491, 9.395, 18.083], [1.594, 0.756, 17.917], [8.439, 9.406, 15.962], [10.357, 4.905, 15.766], [0.53, 4.236, 13.32], [3.766, 5.999, 14.158], [4.846, 5.03, 13.195], [5.512, 4.549, 16.17], [5.424, 9.915, 15.584], [1.951, 8.011, 14.856], [4.553, 6.084, 15.816], [6.963, 9.795, 14.016], [3.027, 9.203, 16.001], [5.413, 3.14, 15.133], [8.802, 4.108, 15.58], [4.073, 9.202, 12.674], [3.882, 4.307, 17.594], [5.164, 7.987, 16.226], [8.653, 3.297, 13.834], [6.499, 7.739, 17.772], [6.925, 2.435, 14.476]]}, "run_times": ["melt and quench of 2 cells with the learned potential PET-MAD, 64 runs (164 atoms): 2,055 to 5,384 s each on 4 vCPUs (AMD EPYC, Intel Xeon).", "r²SCAN relaxation, 128 runs (164 atoms): 103 to 858 s each on 16 vCPUs (AMD EPYC, Intel Xeon).", "HSE06 single point, 4 runs (164 atoms): 388 to 704 s each on 16 vCPUs (AMD EPYC, Intel Xeon)."]}